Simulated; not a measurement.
{"material": "amorphous SiO₂/largely crystalline HfO₂ with an oxide layer of 75% Zr and 25% Al", "family": "dipole layers between amorphous silica and largely crystalline hafnia", "design": {"dopant": "Zr", "codopant": "Al", "share": 25}, "added_cations_1e14_per_cm2": {"Al": 1.81, "Zr": 5.44}, "method": "Learned potentials made this structure. NEP89 quenched the two films, and PET-MAD relaxed them, and then, with every mass set to 25 u, melted the middle of the stack at 5000 K, held it at 3200 K for 4.5 ps, cooled it to 1400 K in 9 ps and then to 100 K, and relaxed it. r²SCAN at 500 eV (PAW, Γ point, dipole correction) then relaxed it for up to 12 steps, towards 0.12 eV/Å. Atoms tagged 0 stayed where the potentials put them, and those tagged 2 moved as one body. The undoped stacks' and crystalline oxides' values were calculated beforehand in the DFT code, with the same PAW files. A threshold shift is the vacuum step of a blank, which is the same stack with a layer of HfO₂, less this stack's.", "check_against_measurements": "This method missed its check: for six elements, differences between mean shifts were 0.32 V off, where 0.25 was allowed and predicting no change gives 0.44. That supports a large change's direction, and not its size. The other quantities are unchecked. Measured with Al alone, in other stacks: +40 mV for each 10¹⁴/cm² (Suarez-Segovia et al., IEEE Electron Device Letters), and +0.12 V for 0.56 nm of its oxide (Zheng et al., IEEE Transactions on Electron Devices, 2022). No measured shift was compared for Zr.", "limits": "There is no silicon channel, gate metal or fixed charge, and the layer was put at the interface by hand. The potentials have no explicit long-range electrostatics. PET-MAD's energies favour large dipoles more than r²SCAN's do, so it probably exaggerates differences between layers. The slab's free faces can set its gap. The melt's height is fixed by an assumed volume for each oxide, which the added thickness mostly repeats.", "note": "This is one small glass. Its step scatters from glass to glass by 0.6 to 1.2 V, depending on the layer, so only the mean of many is a prediction. A state's shares are as the DFT code divides it among the atoms, and another division would give other shares.", "zero_of_the_shifts": "The blank only adds HfO₂ to HfO₂, which should shift nothing, yet its vacuum step lies 0.26 ± 0.05 V from that of the stack with no layer, for an unknown cause. So the zero of these shifts is unsure by about that much, and those from the blank were mostly more negative than the measured ones. This layer's mean shift is negative from the blank and positive from the stack with no layer, so the calculation doesn't show which way it moves a threshold.", "threshold_shift_of_all_cells_V": {"mean": -0.049, "standard_error": 0.066, "cells": 128, "mean_from_the_stack_with_no_layer": 0.216}, "r2SCAN": {"vacuum_step_hafnia_less_silica_eV": -1.567, "slab_gap_eV": 4.4, "highest_filled_state_shares": {"O": 0.94, "Si": 0.0, "Hf": 0.04, "Zr": 0.01, "Al": 0.0}, "lowest_empty_state_shares": {"O": 0.37, "Si": 0.0, "Hf": 0.28, "Zr": 0.35, "Al": 0.0}, "threshold_shift_V": 0.551, "largest_force_left_eV_per_angstrom": 0.045, "dopants": {"Al": {"effective_coordination_number": 3.93, "oxygen_bond_angstrom": 1.748, "share_of_its_oxygens_on_Si": 0.29, "share_of_its_oxygens_on_Hf": 0.57}, "Zr": {"effective_coordination_number": 5.46, "oxygen_bond_angstrom": 2.092, "share_of_its_oxygens_on_Si": 0.24, "share_of_its_oxygens_on_Hf": 0.69}}, "Si_O_Si_bridges": 43, "oxygens_on_one_Si": 10, "O_O_bonds": 0}, "structure_from_the_learned_potentials": {"cell_angstrom": [10.5, 10.5, 29.0], "elements": "O Si O O O Si Si Si Si O O Si O O O O Si O O O O O O Si O Si O O O O O Si O O O O Si O O Si O O Si O Si Si O O O Si Si Si Si O Si Si O Si O O O Si Si O O O O O O O O O O Hf O O O Hf Hf Hf O O O Hf O O O O Hf Hf Hf Hf O Hf Hf O O O O O Hf Hf O O O Hf Hf Hf O O O O O O O Hf O O O O O O O Hf O O Hf Hf Hf O O Hf O O O O Hf O O O O O O Hf Zr Al O O O Zr O O Zr O O O Al Zr Zr O O O O O O Zr O", "tags": "10011101111111000001100011010111011110101011100001010001110100000111000122221112212121111111212211222121222122221112111221121212211122112211221211111111111111111111111", "positions_angstrom": [[4.185, 9.413, 11.862], [4.524, 10.298, 5.783], [1.972, 4.996, 6.329], [3.261, 0.054, 9.744], [3.303, 3.38, 10.807], [5.333, 4.364, 14.022], [3.104, 3.962, 6.9], [0.121, 5.188, 10.99], [5.599, 9.024, 11.173], [0.807, 8.349, 10.339], [7.476, 0.526, 15.504], [0.454, 9.053, 11.762], [3.449, 1.298, 12.225], [7.45, 3.17, 10.471], [4.598, 0.019, 7.421], [3.506, 0.895, 5.12], [0.924, 6.164, 6.794], [7.426, 4.479, 6.176], [9.435, 8.549, 8.493], [0.243, 5.553, 12.535], [6.81, 10.043, 11.54], [1.912, 10.171, 6.725], [0.801, 6.593, 8.364], [9.848, 1.529, 6.128], [0.591, 8.195, 13.086], [5.712, 6.01, 11.346], [3.828, 8.836, 5.559], [8.629, 1.44, 11.978], [4.62, 3.964, 6.232], [8.55, 3.211, 16.485], [1.617, 5.191, 10.349], [10.38, 7.488, 9.336], [3.237, 8.404, 8.078], [5.878, 5.214, 12.739], [4.658, 0.596, 15.566], [5.587, 9.02, 16.46], [3.077, 10.487, 11.368], [7.57, 10.186, 7.376], [9.956, 3.692, 10.879], [2.565, 8.672, 6.603], [9.395, 9.478, 11.747], [9.697, 3.078, 6.534], [8.636, 3.032, 11.58], [5.943, 7.561, 11.7], [6.068, 0.12, 16.245], [2.15, 1.126, 6.003], [9.974, 0.565, 7.441], [9.91, 5.659, 6.41], [6.497, 2.114, 6.764], [3.131, 4.768, 9.976], [7.138, 0.727, 6.193], [8.319, 0.04, 11.23], [8.919, 4.444, 6.882], [8.658, 4.427, 8.501], [4.135, 9.626, 8.706], [7.31, 4.395, 9.419], [5.39, 9.051, 9.55], [3.155, 2.861, 12.32], [6.092, 4.233, 8.378], [1.534, 10.266, 11.798], [2.488, 2.455, 6.899], [8.942, 10.105, 8.259], [6.124, 3.7, 6.835], [1.508, 7.546, 6.12], [8.492, 1.073, 5.348], [6.917, 5.674, 10.311], [8.589, 0.292, 9.662], [9.696, 6.336, 10.264], [3.309, 4.565, 8.365], [6.03, 0.002, 5.247], [0.724, 1.404, 5.27], [4.268, 5.769, 10.592], [3.665, 2.722, 22.062], [5.415, 3.839, 22.343], [0.168, 5.249, 21.861], [5.408, 5.21, 23.812], [2.918, 8.323, 14.552], [7.284, 0.056, 19.602], [9.04, 2.709, 18.58], [7.168, 1.256, 23.453], [7.166, 10.499, 21.871], [10.457, 3.765, 14.911], [1.914, 10.46, 23.825], [3.155, 5.442, 16.396], [7.163, 7.973, 22.054], [9.826, 8.691, 15.836], [1.863, 9.696, 20.175], [1.937, 7.655, 16.761], [1.711, 8.173, 18.66], [3.813, 0.028, 19.766], [0.453, 5.348, 19.718], [1.871, 3.049, 18.132], [3.654, 5.25, 21.862], [9.029, 7.645, 17.51], [8.919, 3.838, 22.346], [8.912, 5.212, 23.813], [1.751, 5.762, 14.835], [7.107, 3.49, 18.58], [8.921, 10.46, 23.823], [5.416, 10.461, 23.826], [5.413, 9.091, 22.353], [3.678, 5.457, 19.601], [3.662, 10.498, 21.869], [0.543, 1.876, 16.93], [0.168, 2.723, 22.064], [3.659, 6.501, 23.447], [1.916, 3.84, 22.35], [10.375, 0.21, 19.8], [0.167, 0.0, 21.865], [0.162, 7.974, 22.057], [5.419, 2.403, 23.873], [1.908, 7.653, 23.876], [10.37, 4.204, 18.01], [5.457, 6.528, 19.931], [5.507, 9.245, 19.99], [3.667, 1.253, 23.453], [3.992, 4.031, 18.007], [1.951, 5.261, 18.113], [5.284, 4.034, 20.213], [1.918, 2.402, 23.88], [5.413, 7.65, 23.875], [8.87, 9.396, 20.285], [2.119, 6.783, 20.078], [7.16, 6.503, 23.442], [7.533, 8.961, 18.127], [7.158, 5.249, 21.857], [7.025, 5.16, 19.752], [8.914, 9.091, 22.349], [0.168, 1.252, 23.453], [8.851, 0.722, 18.03], [1.697, 0.048, 15.617], [1.037, 7.673, 14.893], [7.17, 2.724, 22.059], [8.909, 7.653, 23.874], [9.0, 4.411, 20.135], [2.033, 4.029, 20.186], [1.911, 9.091, 22.35], [3.661, 7.974, 22.063], [3.279, 1.599, 18.645], [0.482, 2.052, 19.371], [1.912, 5.211, 23.824], [8.917, 2.403, 23.88], [8.603, 1.528, 20.219], [0.161, 6.505, 23.447], [9.87, 0.128, 16.363], [9.758, 4.514, 16.34], [6.132, 0.829, 17.756], [10.308, 7.072, 18.916], [3.493, 9.249, 18.187], [3.438, 9.482, 15.982], [0.218, 9.511, 18.135], [9.94, 1.204, 14.646], [8.164, 2.47, 14.646], [7.418, 6.454, 18.222], [9.533, 6.21, 16.198], [1.711, 3.107, 13.114], [0.941, 4.618, 13.751], [5.746, 7.88, 18.351], [5.273, 2.576, 18.611], [4.135, 3.498, 13.382], [4.704, 5.294, 15.185], [5.473, 1.274, 20.118], [2.417, 3.405, 16.116], [8.432, 3.65, 13.035], [4.202, 6.619, 17.766], [1.339, 1.991, 15.056], [6.362, 3.309, 14.666]]}, "structure_after_r2SCAN": {"cell_angstrom": [10.5, 10.5, 29.0], "elements": "O Si O O O Si Si Si Si O O Si O O O O Si O O O O O O Si O Si O O O O O Si O O O O Si O O Si O O Si O Si Si O O O Si Si Si Si O Si Si O Si O O O Si Si O O O O O O O O O O Hf O O O Hf Hf Hf O O O Hf O O O O Hf Hf Hf Hf O Hf Hf O O O O O Hf Hf O O O Hf Hf Hf O O O O O O O Hf O O O O O O O Hf O O Hf Hf Hf O O Hf O O O O Hf O O O O O O Hf Zr Al O O O Zr O O Zr O O O Al Zr Zr O O O O O O Zr O", "tags": "10011101111111000001100011010111011110101011100001010001110100000111000122221112212121111111212211222121222122221112111221121212211122112211221211111111111111111111111", "positions_angstrom": [[4.257, 9.54, 11.87], [4.524, 10.298, 5.783], [1.972, 4.996, 6.329], [3.258, 0.066, 9.733], [3.588, 3.521, 10.85], [5.57, 4.452, 13.99], [3.104, 3.962, 6.9], [0.215, 5.202, 10.984], [5.648, 9.113, 11.165], [0.804, 8.324, 10.361], [7.691, 0.85, 15.472], [0.483, 9.045, 11.78], [3.362, 1.387, 12.196], [7.507, 3.282, 10.54], [4.598, 0.019, 7.421], [3.506, 0.895, 5.12], [0.924, 6.164, 6.794], [7.426, 4.479, 6.176], [9.435, 8.549, 8.493], [0.366, 5.628, 12.507], [6.862, 10.126, 11.524], [1.912, 10.171, 6.725], [0.801, 6.593, 8.364], [9.848, 1.529, 6.128], [0.656, 8.217, 13.128], [5.773, 6.118, 11.28], [3.828, 8.836, 5.559], [8.741, 1.483, 11.942], [4.62, 3.964, 6.232], [8.922, 3.508, 16.554], [1.712, 5.196, 10.348], [10.378, 7.484, 9.338], [3.237, 8.404, 8.078], [5.974, 5.272, 12.638], [4.903, 0.901, 15.619], [5.899, 9.311, 16.44], [3.089, 10.541, 11.361], [7.57, 10.186, 7.376], [10.076, 3.698, 10.866], [2.565, 8.672, 6.603], [9.43, 9.496, 11.782], [9.697, 3.078, 6.534], [8.75, 3.074, 11.579], [6.002, 7.653, 11.696], [6.33, 0.424, 16.256], [2.15, 1.126, 6.003], [9.974, 0.565, 7.441], [9.91, 5.659, 6.41], [6.497, 2.114, 6.764], [3.234, 4.842, 9.965], [7.138, 0.727, 6.193], [8.386, 0.079, 11.236], [8.919, 4.444, 6.882], [8.658, 4.427, 8.501], [4.135, 9.626, 8.706], [7.318, 4.437, 9.416], [5.405, 9.087, 9.549], [3.45, 2.966, 12.347], [6.092, 4.233, 8.378], [1.567, 10.245, 11.79], [2.488, 2.455, 6.899], [8.942, 10.105, 8.259], [6.124, 3.7, 6.835], [1.508, 7.546, 6.12], [8.492, 1.073, 5.348], [6.947, 5.78, 10.217], [8.635, 0.298, 9.664], [9.732, 6.308, 10.262], [3.309, 4.565, 8.365], [6.03, 0.002, 5.247], [0.724, 1.404, 5.27], [4.32, 5.932, 10.525], [4.068, 3.062, 22.099], [5.818, 4.179, 22.38], [0.572, 5.589, 21.898], [5.812, 5.55, 23.849], [3.08, 8.746, 14.479], [7.681, 0.363, 19.625], [9.441, 3.022, 18.616], [7.571, 1.596, 23.49], [7.569, 10.84, 21.908], [10.814, 4.062, 14.949], [2.317, 10.8, 23.862], [3.458, 5.77, 16.396], [7.566, 8.313, 22.091], [10.181, 9.004, 15.951], [2.284, 9.992, 20.239], [2.368, 7.981, 16.761], [2.111, 8.51, 18.685], [4.218, 0.342, 19.807], [0.838, 5.705, 19.741], [2.265, 3.369, 18.198], [4.057, 5.59, 21.898], [9.326, 7.881, 17.522], [9.322, 4.178, 22.383], [9.315, 5.553, 23.85], [2.025, 6.096, 14.834], [7.493, 3.781, 18.645], [9.324, 10.8, 23.86], [5.819, 10.801, 23.863], [5.816, 9.431, 22.39], [4.073, 5.774, 19.62], [4.065, 10.838, 21.906], [0.9, 2.25, 17.006], [0.571, 3.063, 22.101], [4.062, 6.841, 23.484], [2.319, 4.18, 22.387], [10.78, 0.551, 19.864], [0.57, 0.341, 21.902], [0.565, 8.315, 22.094], [5.822, 2.743, 23.909], [2.311, 7.993, 23.913], [10.738, 4.559, 18.048], [5.836, 6.862, 19.954], [5.906, 9.57, 20.045], [4.07, 1.594, 23.49], [4.36, 4.327, 18.061], [2.331, 5.597, 18.148], [5.666, 4.366, 20.25], [2.321, 2.743, 23.917], [5.816, 7.991, 23.912], [9.278, 9.714, 20.302], [2.506, 7.114, 20.094], [7.564, 6.844, 23.479], [7.871, 9.242, 18.155], [7.561, 5.589, 21.894], [7.406, 5.466, 19.78], [9.317, 9.431, 22.386], [0.571, 1.592, 23.49], [9.206, 1.027, 18.054], [2.024, 0.401, 15.724], [1.285, 7.975, 14.938], [7.573, 3.064, 22.096], [9.312, 7.993, 23.91], [9.387, 4.757, 20.174], [2.409, 4.375, 20.221], [2.314, 9.431, 22.387], [4.064, 8.314, 22.1], [3.651, 1.912, 18.718], [0.861, 2.395, 19.43], [2.315, 5.551, 23.86], [9.32, 2.744, 23.916], [9.003, 1.834, 20.25], [0.564, 6.845, 23.483], [10.338, 0.44, 16.468], [10.122, 4.802, 16.372], [6.439, 1.099, 17.779], [10.698, 7.421, 18.873], [3.924, 9.519, 18.248], [3.732, 9.749, 15.979], [0.747, 9.947, 18.189], [10.291, 1.508, 14.754], [8.435, 2.7, 14.758], [7.762, 6.717, 18.22], [9.899, 6.498, 16.194], [2.124, 3.466, 13.21], [1.238, 4.934, 13.756], [6.069, 8.208, 18.375], [5.656, 2.883, 18.651], [4.621, 3.278, 13.379], [4.815, 5.442, 15.021], [5.875, 1.598, 20.158], [2.755, 3.749, 16.18], [8.638, 3.702, 13.042], [4.613, 6.886, 17.738], [1.688, 2.348, 15.116], [6.693, 3.66, 14.819]]}, "run_times": ["melt and quench of 2 cells with the learned potential PET-MAD, 64 runs (167 atoms): 2,811 to 7,148 s each on 4 vCPUs (AMD EPYC, Intel Xeon).", "r²SCAN relaxation, 128 runs (167 atoms): 130 to 963 s each on 16 vCPUs (AMD EPYC, Intel Xeon).", "HSE06 single point, 4 runs (167 atoms): 444 to 1,041 s each on 16 vCPUs (AMD EPYC, Intel Xeon)."]}